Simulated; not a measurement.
{"formula": "KCa2Cd2Sb3", "space_group": "Pnma", "property": "electric field gradients and quadrupole couplings", "method": {"name": "r²SCAN+rVV10", "program": "dft", "known_error": "In our tests on 74 crystals, 83 quadrupole couplings of various elements lay typically 10% from the measured ones, and within 25% four times in five, though small ones can be far off."}, "notes": ["The gradients are for atoms at rest. Vzz is the tensor's principal value of largest size. A coupling is the size of eQVzz/h, for the isotope's tabulated quadrupole moment Q (Stone, IAEA, INDC(NDS)-0833, 2021). A site's number counts its element's sites in the structure's order.", "Spin–orbit coupling is left out, which can move the gradients at and beside Sb. In our tests it moved some heavy elements' by next to nothing, and Bi's in Bi₂Se₃ by over half.", "The remaining notes are on the crystal's structure and ground state.", "The ground state's band edges weren't searched for again with spin–orbit coupling, so its gap with that may be too wide. The ground state's two gaps alone don't show whether spin–orbit coupling has inverted the bands.", "With spin–orbit coupling a gap in r²SCAN+rVV10 is usually too narrow, unless the bands are inverted, so it needn't be nearer the real one than the gap without."], "caution": "Some of these results are doubtful; see the notes after them.", "structure": {"cell": {"a": 12.309, "b": 4.757, "c": 15.928}, "sites": [["K", "4c", 0.0885, 0.25, 0.0402], ["Ca", "4c", 0.143, 0.25, 0.7767], ["Ca", "4c", 0.3987, 0.25, 0.9223], ["Cd", "4c", 0.1236, 0.25, 0.2798], ["Cd", "4c", 0.2027, 0.25, 0.5729], ["Sb", "4c", 0.2909, 0.25, 0.4072], ["Sb", "4c", 0.3873, 0.25, 0.6888], ["Sb", "4c", 0.418, 0.25, 0.1233]], "relaxed_in": "r²SCAN+rVV10", "starting_structure": "a calculated one from the Materials Project"}, "values": {"sites": {"K": {"Vzz_1e21_V_per_m2": 2.18, "asymmetry": 0.74, "isotope": "39K", "quadrupole_coupling_size_MHz": 3.18, "highest_NQR_line_MHz": 1.73}, "Ca1": {"Vzz_1e21_V_per_m2": -0.95, "asymmetry": 0.69, "isotope": "43Ca", "quadrupole_coupling_size_MHz": 0.94, "highest_NQR_line_MHz": 0.191}, "Ca2": {"Vzz_1e21_V_per_m2": 0.56, "asymmetry": 0.02, "isotope": "43Ca", "quadrupole_coupling_size_MHz": 0.548, "highest_NQR_line_MHz": 0.117}, "Cd1": {"Vzz_1e21_V_per_m2": 8.7, "asymmetry": 0.63}, "Cd2": {"Vzz_1e21_V_per_m2": -4.21, "asymmetry": 0.06}, "Sb1": {"Vzz_1e21_V_per_m2": 16.4, "asymmetry": 0.97, "isotope": "121Sb", "quadrupole_coupling_size_MHz": 215, "highest_NQR_line_MHz": 57.2}, "Sb2": {"Vzz_1e21_V_per_m2": -13.8, "asymmetry": 0.19, "Vzz_axis": "at 76° to its shortest bond (to Cd)", "isotope": "121Sb", "quadrupole_coupling_size_MHz": 181, "highest_NQR_line_MHz": 53.9}, "Sb3": {"Vzz_1e21_V_per_m2": -19.6, "asymmetry": 0.19, "Vzz_axis": "at 89° to its shortest bond (to Cd)", "isotope": "121Sb", "quadrupole_coupling_size_MHz": 257, "highest_NQR_line_MHz": 76.6}}}, "ground_state": {"method": "r²SCAN+rVV10", "program": "dft", "energy_above_hull_meV_per_atom": 0, "magnetic_order": "none"}, "notes_on_the_results": {"notes": ["By Löwdin's projections, Sb1's p orbital along the axis of Vzz holds 1.41 electrons, and the two across it 1.52 each on average; Sb2's p orbital along the axis of Vzz holds 1.57 electrons, and the two across it 1.47 each on average; Sb3's p orbital along the axis of Vzz holds 1.56 electrons, and the two across it 1.44 each on average. These counts move charge from anions to cations, so they compare only between sites with like neighbours, and to about 0.03 electron. In our tests an imbalance of under 0.2 electron followed the gradient poorly.", "Where the asymmetry is near 1, Vzz's sign and axis say little.", "The remaining notes are on the crystal's structure and ground state.", "In r²SCAN+rVV10, a gap as narrow as this crystal's is often half the real one, or less."]}, "run_times": {"this_property": ["r²SCAN+rVV10 single point with electric field gradients (32 atoms, 48 k-points): 30 s on 16 vCPUs (AMD EPYC).", "r²SCAN+rVV10 single point (32 atoms, 48 k-points): 49 s on 16 vCPUs (AMD EPYC).", "Together these used 21 vCPU-minutes."]}}